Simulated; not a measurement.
{"formula": "LaRu3B2", "space_group": "P6/mmm", "property": "Bader charges", "method": {"name": "r²SCAN, with Bader's analysis of the density", "program": "our DFT code", "known_error": "In our tests on over 100 crystals, our DFT code's and VASP's mean charges of an element differed by 0.01 e in the median, and by about 0.3 e at most, in perchlorates, where our DFT code's match a calculation with all the electrons."}, "notes": ["A Bader charge is not an oxidation state: in a salt it's usually smaller, and in an alloy it also counts how the atoms share the space.", "Our own script averages the atoms' charges, and gives any maximum of the density on a bond between two like atoms of a non-metal or metalloid to those atoms.", "Electrons between the atoms, as in an electride, count as an atom's unless the density has a maximum there."], "values": {"mean_charges_e": {"La": 1.39, "Ru": -0.25, "B": -0.32}, "mean_basin_volumes_Å3": {"La": 18.3, "Ru": 15.6, "B": 8.2}}, "structure": {"cell": {"a": 5.582, "c": 3.018}, "sites": [["La", "1a", 0, 0, 0], ["Ru", "3g", 0.5, 0, 0.5], ["B", "2c", "1/3", "2/3", 0]], "relaxed_in": "r²SCAN", "starting_structure": "a measured one from the Crystallography Open Database"}, "ground_state": {"method": "r²SCAN", "program": "our DFT code", "energy_above_hull_meV_per_atom": 50, "magnetic_order": "none"}, "run_times": {"this_property": ["Our DFT code, r²SCAN single point with Bader charges (6 atoms, 1,296 k-points): 24 s on 4 vCPUs (Intel Xeon)."]}}